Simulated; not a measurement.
{"formula": "CsYBeF6", "space_group": "P2_1/m", "property": "refractive index and optical absorption", "method": {"name": "r²SCAN by independent particles, moved to HSE06's gap, without excitons, local fields, phonons or spin–orbit coupling", "program": "dft", "known_error": "In our tests on 54 crystals with direct gaps over 1.2 eV, it missed the refractive index measured below the gap by 3% on average, while Abbe numbers were about a quarter too high, and absorption near the edge was often only half the measured."}, "notes": ["The onsets rest on HSE06's gap, which is too narrow in such halides, and leave out excitons, which lower a real edge and so take back part of that error. In our tests on five, that gap lay from 1.5 eV under the measured edge of absorption to 0.3 above it.", "The remaining notes are on the crystal's structure and ground state.", "The gap of a halide in r²SCAN is typically 25 to 35% too narrow, by our tests."], "structure": {"cell": {"a": 6.595, "b": 5.892, "c": 7.535, "beta": 115.39}, "sites": [["Cs", "2e", 0.1084, 0.25, 0.2282], ["Y", "2e", 0.407, 0.25, 0.8237], ["Be", "2e", 0.7654, 0.25, 0.5298], ["F", "2e", 0.0164, 0.25, 0.6814], ["F", "2e", 0.624, 0.25, 0.6494], ["F", "4f", 0.2864, 0.5381, 0.604], ["F", "4f", 0.3163, 0.5003, 0.0073]], "relaxed_in": "r²SCAN", "starting_structure": "a guess, made by putting other elements into another crystal's structure, and relaxing or resizing it with learned potentials"}, "values": {"refractive_index_at_long_wavelengths": 1.49, "electronic_permittivity": 2.21, "refractive_index_at_589_nm": 1.49, "refractive_index_at_589_nm_by_polarisation": {"nearly perpendicular to the bc plane": 1.49, "at 9° from c": 1.49, "along b": 1.5}, "birefringence_at_long_wavelengths": 0.012, "birefringence_at_589_nm": 0.012, "abbe_number": 100, "onset_of_direct_absorption_at_1_per_μm_eV": 9.99, "onset_above_band_gap_eV": 0.17, "onset_of_direct_absorption_at_10_per_μm_eV": 10.6, "direct_absorption_at_589_nm_per_μm": 0, "efficiency_of_an_ideal_solar_cell_0.5_μm_thick_by_direct_absorption_percent": 0.0}, "ground_state": {"method": "r²SCAN", "program": "dft", "energy_above_hull_meV_per_atom": 0, "magnetic_order": "none"}, "notes_on_the_results": {"notes": ["Every transition is moved up by 1.42 eV, which makes the least direct gap 9.84 eV, as in HSE06. That is also its band gap, to within 0.02 eV.", "The transition across r²SCAN's least direct gap, at Γ, is forbidden or nearly so: its Kane energy 2|p|²/m is under 0.01 eV. The first transition at that point whose mean Kane energy is 1 eV or more lies 0.09 eV higher.", "Some polarisation reaches 1 per μm at 9.94 eV, and at 10.31 eV all of them do, a spread of 0.38 eV. The first polarisation lies along a and the last nearly perpendicular to the ab plane, 88° apart.", "Up to 17 eV, the mean ε₂, smoothed by 0.1 eV, has peaks of 3.4 at 12.6 eV, 2.6 at 14.1 eV and 2.5 at 15.8 eV."]}, "run_times": {"this_property": ["HSE06 single point with band energies (18 atoms, 24 k-points, bands at 6 k-points): 11 s on 16 vCPUs (AMD EPYC).", "r²SCAN single point with independent-particle optics (18 atoms, 72 k-points, 36-point k-mesh for the optics, 142 bands, k·p interpolation between the k-points): 88 s on 4 vCPUs (AMD EPYC).", "r²SCAN single point with independent-particle optics (18 atoms, 72 k-points, 1 k-point for the optics, 55 empty bands): 17 s on 4 vCPUs (AMD EPYC).", "Together these used 9.9 vCPU-minutes."]}}